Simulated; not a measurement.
{"formula": "Ti6Rh7Al16", "space_group": "Fm-3m", "property": "orbital make-up of the electronic states", "method": {"name": "r²SCAN, with Löwdin's projections of the states", "program": "our DFT code", "known_error": "In our tests on 61 crystals, our DFT code and VASP agreed within 0.05 eV on a centre and 1 point on a share nine times in ten, but another choice of orbitals often changes a share by 10 to 60% of itself, and typically moves a centre by 0.1 eV, or by 0.3 for an early metal's d and 0.7 for a metal's p."}, "notes": ["Our DFT code projects the states on free atoms' orbitals, made orthogonal by Löwdin's method, and our own script averages over energy, so counts and shares are approximate.", "A shell's centre is the mean energy of the middle 80% of its filled states, over all its element's atoms, and its marks are the means around their 10% and 90% points. Its count includes its share of the bonds, so a formally empty shell has one too.", "Energies are from the Fermi level, and states are counted down to −12 eV, or −17 for Ti 3d and Al 3p. A shell may have gaps between its marks, so its centre is a mean and needn't be a level. Weight in a distant band can pull a mark far out, and the centre too.", "Densities of states are of both spins, and are converged to about 5%, except beside narrow peaks and in dips. Those at the Fermi level are averaged over about 0.1 eV, so beside a steep edge they take in its tail.", "The rest of the states lies in shells that aren't named, such as most elements' outer s, or in no orbital, as between the atoms. Most metals' empty p shells aren't projected on, so their neighbours' counts and shares take in part of that weight."], "caution": "The crystal's structure or ground state is in some doubt; see the notes after the results.", "values": {"filled_shells": {"Ti 3d": {"electrons_per_atom": 2.9, "centre_eV": -1.16, "lower_mark_eV": -4.0, "upper_mark_eV": -0.2}, "Rh 4d": {"electrons_per_atom": 8.5, "centre_eV": -3.13, "lower_mark_eV": -5.0, "upper_mark_eV": -1.3}, "Al 3p": {"electrons_per_atom": 2.2, "centre_eV": -3.52, "lower_mark_eV": -7.4, "upper_mark_eV": -0.6}}, "states_at_the_fermi_level_per_eV_per_atom": 0.54, "mean_states_per_eV_per_atom_in_ranges_from_the_fermi_level": {"−1.5 to 0 eV": 0.68, "−0.3 to 0 eV": 0.74, "0 to 0.3 eV": 0.31, "0 to 1.5 eV": 0.47}, "shares_at_the_fermi_level_percent": {"Ti 3d": 50, "Al 3p": 27, "Rh 4d": 15, "the rest": 8}, "states_at_the_fermi_level_per_eV_per_atom_of_its_element": {"Ti 3d": 1.31, "Rh 4d": 0.34, "Al 3p": 0.26}}, "structure": {"cell": {"a": 12.044}, "sites": [["Ti", "24e", 0.321, 0, 0], ["Rh", "4a", 0, 0, 0], ["Rh", "24d", 0, 0.25, 0.25], ["Al", "32f", 0.1199, 0.1199, 0.1199], ["Al", "32f", 0.341, 0.341, 0.341]], "relaxed_in": "r²SCAN", "starting_structure": "a calculated one from the Materials Project"}, "ground_state": {"method": "r²SCAN", "program": "our DFT code", "energy_above_hull_meV_per_atom": 19, "magnetic_order": "ferromagnetic", "kind_of_order_is_decided_in_this_method": false}, "notes_on_the_results": {"notes": ["Within 1.5 eV of the Fermi level the density of states, per eV and atom and averaged over about 0.1 eV, is highest (1.03) at −0.35 eV. It stays above half of that from −0.62 to +0.03 eV. Within 1.5 eV of the Fermi level it is lowest (0.11) at +0.30 eV.", "The remaining notes are on the crystal's structure and ground state.", "The magnetic order is undecided, since the lowest states are too close to rank with confidence. DFT often gives a metal weak moments that the real one lacks, so this one's may not be real."]}, "run_times": {"this_property": ["Our DFT code, r²SCAN single point with density of states, 3 runs (29 atoms, 10×10×10 k-mesh for the density of states, spin-polarised): from 60 s (5×5×5 k-mesh) to 1.8 min (8×8×8 k-mesh) on 16 vCPUs (AMD EPYC), summing to 3.9 min."]}}